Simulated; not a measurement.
{"formula": "NaZnIn(SO4)3", "space_group": "R3c", "property": "Bader charges", "method": {"name": "r²SCAN, with Bader's analysis of the density", "program": "our DFT code", "known_error": "In our tests on over 100 crystals, our DFT code's and VASP's mean charges of an element differed by 0.01 e in the median, and by about 0.3 e at most, in perchlorates, where our DFT code's match a calculation with all the electrons."}, "notes": ["A Bader charge is not an oxidation state: in a salt it's usually smaller, and in an alloy it also counts how the atoms share the space.", "Our own script averages the atoms' charges, and gives any maximum of the density on a bond between two like atoms of a non-metal or metalloid to those atoms.", "The remaining notes are on the crystal's structure and ground state.", "The gap in r²SCAN is typically 20 to 30% too narrow, by our tests."], "structure": {"cell": {"a": 8.679, "c": 22.238}, "sites": [["Na", "6a", 0, 0, -0.0008], ["Zn", "6a", 0, 0, 0.1445], ["In", "6a", 0, 0, 0.3487], ["S", "18b", 0.0038, 0.301, 0.2461], ["O", "18b", -0.0042, 0.182, 0.9133], ["O", "18b", -0.0033, 0.2007, 0.1926], ["O", "18b", 0.1332, 0.4474, 0.969], ["O", "18b", 0.1726, 0.4704, 0.2474]], "relaxed_in": "r²SCAN", "starting_structure": "a calculated one from the Materials Project"}, "values": {"mean_charges_e": {"Na": 0.92, "Zn": 1.54, "In": 2.18, "S": 4.13, "O": -1.42}, "mean_basin_volumes_Å3": {"Na": 9.4, "Zn": 8.8, "In": 11.2, "S": 3.5, "O": 16.3}}, "ground_state": {"method": "r²SCAN", "program": "our DFT code", "energy_above_hull_meV_per_atom": 8, "magnetic_order": "none"}, "notes_on_the_results": {"notes": ["The basins leave out 3% of the cell, where the density is under 0.001 electrons per bohr³."]}, "run_times": {"this_property": ["Our DFT code, r²SCAN single point with Bader charges (36 atoms, 108 k-points): 35 s on 16 vCPUs (Intel Xeon)."]}}